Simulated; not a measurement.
{"formula": "Y5Co2O12", "space_group": "P1", "property": "magnetic ordering temperature, exchange couplings and magnons", "method": {"name": "r²SCAN+U (U = 2.3 eV on Co) fit to collinear orders' energies, with a classical Monte Carlo", "program": "The DFT code and UppASD 6.0.2", "known_error": "On oxides and fluorides with a U it was mostly too low, and came within a quarter of the measured ordering temperature for 7 of 9 in our first test but only 1 of 11 in a second, where it gave 0.1 to 2 times the measured one, and it was far too high for a ferromagnetic iodide."}, "notes": ["The couplings are from the energies of collinear orders, with the relaxed crystal held. 19 runs were made, in cells of up to 76 atoms. The k-meshes have 24 to 48 points.", "The magnons are from linear spin-wave theory without anisotropy.", "The Curie–Weiss temperature is much rougher than an ordering temperature, and can have the wrong sign where couplings compete.", "A coupling's neighbours are the number of such pairs that an atom of its first site has, on average.", "With a U the couplings and magnons may still be too strong. Classical spins order too low, which can hide that in the temperature.", "An element's sites are numbered as they come in the structure.", "The remaining notes are on the crystal's structure and ground state.", "In our tests on oxides, the gap in r²SCAN with a U missed measured ones by 0.5 eV on average, and was about as often too wide as too narrow.", "r²SCAN+U can choose the wrong magnetic order, or give one to a crystal that really has none.", "With a U, an order of the d orbitals can distort a crystal far more than it really does."], "structure": {"cell": {"a": 5.716, "b": 6.695, "c": 7.147, "alpha": 105.46, "beta": 90.1, "gamma": 115.22}, "sites": [["Y", "1a", 0, 0, 0], ["Y", "1a", 0.0016, 0.9947, 0.4781], ["Y", "1a", 0.3071, 0.6119, 0.1426], ["Y", "1a", 0.6125, 0.2241, 0.2872], ["Y", "1a", 0.617, 0.227, 0.809], ["Co", "1a", 0.0725, 0.611, 0.6441], ["Co", "1a", 0.5601, 0.6114, 0.6429], ["O", "1a", 0.2084, 0.9223, 0.7202], ["O", "1a", 0.2103, 0.9157, 0.2185], ["O", "1a", 0.3107, 0.6131, 0.8162], ["O", "1a", 0.3143, 0.6094, 0.4739], ["O", "1a", 0.404, 0.3051, 0.065], ["O", "1a", 0.4091, 0.2916, 0.566], ["O", "1a", 0.7107, 0.918, 0.2212], ["O", "1a", 0.7282, 0.9311, 0.7217], ["O", "1a", 0.8115, 0.6118, 0.8172], ["O", "1a", 0.8155, 0.611, 0.4668], ["O", "1a", 0.8972, 0.3001, 0.5657], ["O", "1a", 0.9067, 0.308, 0.0683]], "relaxed_in": "r²SCAN+U (U = 2.3 eV on Co)", "starting_structure": "a guess, made by putting other elements into another crystal's structure, and relaxing or resizing it with learned potentials"}, "values": {"neel_temperature_K": 4.3, "mean_field_temperature_K": 21, "curie_weiss_temperature_K": 2.8, "model_keeps_the_order": true, "magnon_bandwidth_meV": 13, "fastest_magnon_speed_km_per_s": 1.4, "slowest_magnon_speed_km_per_s": 0.35, "mean_spins_with_what_they_induce_μB": {"Co1": 2.0, "Co2": 1.0}, "chief_couplings": [{"pair": "Co1–Co2", "distance_Å": 2.79, "neighbours": 1, "spins": "parallel", "J_meV": 3.93}, {"pair": "Co1–Co2", "distance_Å": 2.93, "neighbours": 1, "spins": "opposed", "J_meV": 0.09}, {"pair": "Co1–Co2", "distance_Å": 6.06, "neighbours": 1, "spins": "parallel", "J_meV": 0.15}, {"pair": "Co1–Co2", "distance_Å": 6.06, "neighbours": 1, "spins": "opposed", "J_meV": 0.04}, {"pair": "Co1–Co1", "distance_Å": 5.72, "neighbours": 2, "spins": "opposed", "J_meV": -1.04}, {"pair": "Co1–Co1", "distance_Å": 6.7, "neighbours": 4, "spins": "half opposed", "J_meV": -0.25}, {"pair": "Co1–Co1", "distance_Å": 7.15, "neighbours": 2, "spins": "opposed", "J_meV": -0.06}, {"pair": "Co2–Co2", "distance_Å": 5.72, "neighbours": 2, "spins": "opposed", "J_meV": -0.15}, {"pair": "Co2–Co2", "distance_Å": 6.7, "neighbours": 2, "spins": "opposed", "J_meV": -0.04}]}, "ground_state": {"method": "r²SCAN+U", "program": "dft", "energy_above_hull_meV_per_atom": 22, "magnetic_order": "antiferromagnetic"}, "notes_on_the_results": {"notes": ["They are fitted to E = −Σ J e·e over pairs of unit vectors, so a positive J favours parallel spins. There are 12 couplings, out to 7.1 Å, which take in those of longer bonds. Of the couplings, 2 are too small to tell from none, and taken as none. The fit misses the energies by 0.03 meV per spin, where those energies span 5.6 meV per spin.", "All of one atom's couplings add up to: Co1 +6.11, Co2 +4.32 meV. In such a sum each counts as positive where it favours this order. In the model, parallel spins lie 1.4 meV per spin above this order, with the structure held.", "In the model this order is stable against every small turn, so no spiral, canting or other order lies lower.", "With the same couplings, quantum spins that all had one S would have mean-field and Curie–Weiss temperatures (S + 1)/S times as large as these classical ones. But the model's moments differ in size, and if the real spins do too, no such factor holds.", "The remaining notes are on the crystal's structure and ground state.", "The crystal's structure is within 0.1 Å of space group C2.", "The crystal's relaxation began in space group C2/m with 19 atoms in the primitive cell, and didn't keep that symmetry."]}, "run_times": {"this_property": ["r²SCAN+U single point, 19 runs (spin-polarised): from 67 s (38 atoms, 48 k-points) to 4.4 min (76 atoms, 36 k-points) on 16 vCPUs (AMD EPYC), summing to 48 min.", "UppASD, classical Heisenberg Monte Carlo temperature scan with the model's ground state and spin waves (4 spins and 20 couplings per cell, supercells of some thousands of spins): 18 s on 16 vCPUs (Intel Xeon).", "Together these used 13 vCPU-hours."]}}